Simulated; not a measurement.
{"formula": "Zn3BeTe4", "space_group": "I-42m", "property": "point defect", "of": {"defect": "Li on Be's site"}, "method": {"name": "HSE06 supercell at one k-point, with the atoms held where r²SCAN+rVV10 left them after a search in PBEsol, and corrected for its size", "program": "VASP 6.6.1, with our DFT code for the band gap and the permittivities, and pydefect 0.10.1 for the correction"}, "notes": ["Charges from +1 to −1 were calculated, in a supercell of 48 atoms whose images lie 11.2 Å apart. There, at one mean-value k-point, away from Γ, VASP relaxed eight defect structures with PBEsol, and then, with r²SCAN+rVV10, the best at each charge that the defect held. A relaxation stops, often at its first step in the second functional, once it is predicted to gain under 4 meV more in the first or 8 meV in the second, and that gain is counted. One that runs out of steps may have up to 50 meV left. The size correction (after Kumagai and Oba) uses a static permittivity of 9.8 to 9.9 by axis.", "Only the nearest neighbours are listed, so longer bonds may be left out.", "The remaining notes are on the crystal's structure and ground state.", "The gap in r²SCAN+rVV10 is typically 20 to 30% too narrow, by our tests.", "With spin–orbit coupling a gap in r²SCAN+rVV10 is usually too narrow, so it needn't be nearer the real one than the gap without."], "caution": "Some of these results are doubtful; see the notes after them.", "structure": {"cell": {"a": 5.972, "c": 11.918}, "sites": [["Zn", "2a", 0, 0, 0], ["Zn", "4d", 0, 0.5, 0.25], ["Be", "2b", 0, 0, 0.5], ["Te", "8i", 0.2368, 0.2368, 0.3802]], "relaxed_in": "r²SCAN+rVV10", "starting_structure": "a calculated one from the Alexandria database"}, "values": {"host_band_gap_eV": 2.78, "stable_charges": [0, -1], "transition_levels": [{"charges": "0/-1", "above_valence_band_eV": 0.07, "below_conduction_band_eV": 2.72, "kind": "shallow acceptor"}]}, "ground_state": {"method": "r²SCAN+rVV10", "program": "our DFT code", "energy_above_hull_meV_per_atom": 6, "magnetic_order": "none"}, "notes_on_the_results": {"notes": ["VASP then ran HSE06 on two of the defect's structures and on the perfect cell, with the atoms held. Those are the states that were stable in r²SCAN or might become so, and the hybrid hasn't tested any other charge. The valence-band top is the perfect cell's highest level, moved by r²SCAN's step from its k-point to the true top, and the gap of 2.8 eV is HSE06's by our DFT code. These values leave out spin–orbit coupling, which narrows the ground state's gap by 0.27 eV.", "As the Fermi level rises through the gap, the defect's charge goes from 0 to −1. (0/−1) is shallow: no deeper state of its hole was found, and a hydrogen-like model with a calculated band mass of 0.48 free-electron masses binds it by roughly 0.067 eV. No positive state was found to be stable in the gap.", "Counting from the valence-band top, the study from r²SCAN+rVV10's energies, in the same gap, has (0/−1) shallow, about 0.067 eV from the valence-band top by a hydrogen-like model.", "At a charge of −1, it has 4 Te at 2.62 Å, where Be had 4 Te at 2.46 Å.", "In HSE06 some of the charge is in a band at a charge of 0, so that state is left out.", "These further numbers aren't settled. A state at a charge of 0 isn't counted, since some of the charge is in a band. If it is counted, then by HSE06's own states, at 0 and −1, (0/−1) lies 0.22 eV above the valence-band top. The energy of so spread a hole depends on the cell. At its one k-point, the perfect crystal's highest filled level lies 0.14 eV below the valence-band top, and the hole gains up to 0.10 eV by exchange with itself.", "A shallow level's depth isn't the hybrid's own, since the model takes its mass and permittivity from the study in r²SCAN. HSE06 often makes so wide a gap too narrow, by a few tenths of an eV or, in the widest, by over 2 eV, so levels may lie further from one edge or both than is given, and one just inside the true gap may be missed."], "on_the_method": {"known_error": "Only two deep acceptors' levels were checked, which were 0.06 and 0.13 eV deeper than measured."}}, "run_times": {"this_property": ["Our DFT code, r²SCAN single point, 2 runs (8 atoms): 8 s (200 k-points) and 13 s (75 k-points) on 4 vCPUs.", "Our DFT code, r²SCAN single point with band energies, 2 runs (8 atoms, 75 k-points): 8 s (bands at 25 k-points) and 21 s (bands at 49 k-points) on 4 vCPUs.", "Our DFT code, HSE06 single point with band energies (8 atoms, 75 k-points, bands at 4 k-points): 79 s on 16 vCPUs (AMD EPYC).", "Our DFT code, r²SCAN single point with band energies (8 atoms, 5×5×5 k-mesh, bands at 4 k-points): 10 s on 4 vCPUs (AMD EPYC).", "Our DFT code, r²SCAN DFPT Γ-point phonons, permittivity and Born charges with their ground state (8 atoms, 75 k-points, 7×7×7 k-mesh for the density and further k-points of its own for the field's response): 51 s on 16 vCPUs (AMD EPYC).", "pydefect, finite-size charge corrections, 8 runs: 2 to 3 s each on 4 vCPUs (AMD EPYC), summing to 17 s.", "Its runs, timed or not, include those on the perfect crystal, and the semilocal search for the defect's structures."]}}